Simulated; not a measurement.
{"formula": "CrZn3", "space_group": "Cmcm", "property": "magnetic ground state among collinear orders", "method": {"name": "r²SCAN", "program": "dft", "known_error": "On metals of V to Ni other than oxides and halides in our tests, it told rightly whether a magnet has a net moment or is an antiferromagnet in 82 of 96, made strong magnets' net moments 14% too large on average, and gave moments to 13 of 22 that have no magnetic order. Its competing phases and elements may have used any of our builds. Put on one zero, their energies agreed within 0.13 meV per atom in nine of ten, but about one magnetic run in fifty ended in another state."}, "notes": ["The moments are spins alone, and a site's is that within a sphere whose radius is about 0.4 of its atom's shortest bond.", "r²SCAN puts the magnetic metals Cr, Fe and Co too low in energy beside many of their compounds, so one that has been made can seem unstable, most of all where that element is among its competing phases.", "Plain r²SCAN's moments in the antiferromagnetic metals that we tested were about right where the measured ones are large, but 1 to 2 μB too high where those are about 2 μB or less. Plain r²SCAN also gives moments, small or large, to many metals that have no magnetic order."], "caution": "Some of these results are doubtful; see the notes after them.", "values": {"magnetic_order": "antiferromagnetic", "kind_of_order_is_decided_in_this_method": true, "net_moment_μB_per_formula_unit": 0.0, "site_moments_μB": {"Cr": [3.45, -3.45]}, "list_of_orders": [{"order": "the ground state's order (spins opposed in 2/3 of the Cr–Cr pairs at 3.85 Å and 2/3 at 5.51 Å)", "energy_meV_per_magnetic_atom": -117}, {"order": "spins opposed in 1/3 of the Cr–Cr pairs at 3.85 Å and 2/3 at 5.51 Å", "energy_meV_per_magnetic_atom": -66}, {"order": "spins opposed in half of the Cr–Cr pairs at 3.85 Å and 2/3 at 5.51 Å", "energy_meV_per_magnetic_atom": -15.9}, {"order": "spins opposed in all of the Cr–Cr pairs at 3.85 Å and none at 5.51 Å", "energy_meV_per_magnetic_atom": -4.4}, {"order": "parallel spins", "energy_meV_per_magnetic_atom": 0}]}, "structure": {"cell": {"a": 5.456, "b": 9.564, "c": 4.352}, "sites": [["Cr", "4c", 0, 0.1724, 0.25], ["Zn", "4c", 0, 0.6624, 0.25], ["Zn", "8g", 0.2542, 0.4194, 0.25]], "relaxed_in": "r²SCAN", "starting_structure": "a calculated one from the Open Quantum Materials Database"}, "ground_state": {"method": "r²SCAN", "program": "dft", "energy_above_hull_meV_per_atom": 64}, "notes_on_the_results": {"notes": ["By their coarse meshes of k-points, the list's energies can be several meV off.", "Spins are opposed in all of the Cr–Cr pairs at 3.79 Å and in none at 3.95 Å. The spins form alternating (100) layers, 2.7 Å apart.", "This is the lowest state found from six collinear starts. The list's distances and energies, per Cr, are from rougher runs with fewer k-points, on the structure relaxed from parallel spins. With the two compared states relaxed and with the full k-points, this state lies 121 meV per Cr below parallel spins. The list leaves out further states, from +104 up."]}}